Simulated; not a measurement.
{"formula": "LaInGa", "space_group": "Imma", "property": "optical response and colour of a metal", "method": {"name": "r²SCAN", "program": "dft", "known_error": "In our tests on 21 metals, its reflectance near 633 nm missed the measured one by 4 percentage points in the median, but by 19 to 28 in copper, TiN and AuAl₂, and in an earlier test by 38 in VN."}, "notes": ["The spectrum is that of independent particles, without local fields or spin–orbit coupling. The free electrons' damping isn't calculated, but taken as 0.1 eV. The transitions between bands are smeared by 0.1 eV, and their lifetimes, which would smooth peaks and dips, are left out.", "A reflectance is a flat surface's at normal incidence, and the colour is that of its mirror reflection in daylight. They and ε are means over polarisations. The film is free-standing and has that mean ε, and the sunlight is AM1.5G. The sphere is far smaller than the wavelength, and a value for a range is a mean over photon energy. The dip is the lowest clear local minimum from 390 to 750 nm, and its place is only rough.", "r²SCAN misplaces the f levels of La, so the transitions from or to them are unreliable.", "The lowest plasmon is taken as the first energy at which ε₁ rises through zero with an ε₂ under 2, or under 5 if that zero is sharp. The strongest peak of energy loss can lie far higher. Over 8 eV ε₁ often grazes zero, so the plasmon can be many eV wide, and another zero could have counted. Its energy hasn't been tested against measurement."], "structure": {"cell": {"a": 4.529, "b": 9.075, "c": 7.848}, "sites": [["La", "4a", 0, 0, 0], ["In", "4e", 0, 0.25, 0.3478], ["Ga", "4e", 0, 0.25, 0.682]], "relaxed_in": "r²SCAN", "starting_structure": "a calculated one from the Alexandria database"}, "values": {"unscreened_plasma_energy_of_free_electrons_eV": 3.64, "least_unscreened_plasma_energy_over_polarisations_eV": 3.03, "polarisation_of_plasmon_and_onset": "along a", "lowest_plasmon_eV": 12.23, "interband_onset_eV": null, "reflectance_percent": {"450 nm": 48, "550 nm": 44, "633 nm": 45, "650 nm": 46}, "permittivity_at_633_nm": {"ε1": 3.0, "ε2": 15}, "dip_in_reflectance": {"wavelength_nm": 520, "reflectance_percent": 44}, "interband_ε2": {"0.5 eV": 13, "0.75 eV": 11, "1 eV": 17, "1.25 eV": 28, "1.5 eV": 26, "2 eV": 14, "3 eV": 14, "5 eV": 8.9}, "colour_CIELAB": {"L*": 72, "a*": 2, "b*": -3, "C*": 4}, "sunlight_absorbed_by_an_opaque_piece_percent": 50, "daylight_through_a_10_nm_film_percent": 30, "width_of_hyperbolic_range_eV": 0.0, "absorption_of_a_small_sphere_in_water_um2_per_um3": {"400 to 700 nm": 15, "700 to 1350 nm": 5.3}, "mean_interband_ε2_from_800_to_2500_nm": 19}, "ground_state": {"method": "r²SCAN", "program": "dft", "energy_above_hull_meV_per_atom": 51, "magnetic_order": "none"}, "notes_on_the_results": {"notes": ["The free electrons' plasma energy is 3.64 eV (4.1 along a, 3.0 along b and 3.8 along c). The plasmon is given for light polarised along a, where the crystal conducts best. That polarisation's ε₁ first rises through zero at 0.74 eV, but with an ε₂ of 15 that is too damped to count as a plasmon. The lowest zero that is sharp, or has little loss, is the plasmon at 12.23 eV.", "Up to 8 eV, the mean ε₂ of the transitions between bands has a local peak of 33 at 1.4 eV. For light polarised along a, the ε₂ of the transitions between bands is already over 1 at 0.3 eV, the lowest energy that is looked at, so no onset is given. A clear window, in which it stays under 1 just above the plasmon, is looked for only where the plasmon lies under 5 eV.", "At 633 nm, depending on the polarisation, it reflects 47% along a, 42% along b and 46% along c, a contrast of 5 points.", "The absorption of a small sphere of it in water has no strong, clear peak between 0.5 and 5 eV, but rises to 57 μm² per μm³ by 5 eV. The sphere's plasmon needs ε₁ near −3.5 and a small ε₂.", "From 2.80 eV to 4.12 eV, ε₁ is negative for one polarisation and positive for another, and that is the widest of several such stretches. But to count as hyperbolic it has to be larger in size than ε₂ in both, and no such range is 0.05 eV wide. Within that stretch it comes nearest at 3.65 eV, where ε is −1.7 + 11i along a, 2.5 + 12i along b and −2.4 + 11i along c."]}, "run_times": {"this_property": ["r²SCAN single point with independent-particle optics (6 atoms, 360 k-points, 107 bands, k·p interpolation between the k-points): 2.2 min on 4 vCPUs (Intel Xeon)."]}}